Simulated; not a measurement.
{"formula": "Na2NiCrF7", "space_group": "Imma", "property": "dielectric response", "method": {"name": "r²SCAN+U (U = 2.4 eV on Ni and 1 eV on Cr) finite displacements for the vibrations and the Born charges, by forces and Berry phases, and HSE06 perturbation theory for the electronic permittivity, at 0 K, in its magnetic order", "program": "dft", "known_error": "In our tests of this method on magnetic insulators in which HSE06 gave a value, most of them with a U, the electronic permittivity was typically 5% from the measured one (12 crystals, whose mean errors reached 10%), and the static one typically 7% (15, many measured at room temperature, whose mean errors reached 21%)."}, "notes": ["Perturbation theory here doesn't take r²SCAN with spin, so the electronic permittivity is HSE06's, on the same structure.", "The indices and the reflectance, at normal incidence, hold well below the gap and above the vibrations, and the polarisability is by Clausius and Mossotti's relation. A single permittivity is a mean over directions, and the single index and the reflectance follow from the mean electronic permittivity. The principal indices are listed lowest first, and the birefringence is their spread.", "Tensors have x along a and y in the plane of a and b, and a Born tensor is that of the atom at its site's listed position, with a row for each direction of the field. An element's sites are numbered in the structure's order.", "The listed frequencies are harmonic, at Γ and transverse, with each degenerate set given once. Stability away from Γ wasn't calculated.", "The remaining notes are on the crystal's structure and ground state.", "In our tests on five chlorides and bromides, the gap in r²SCAN with a U was up to 1.5 eV too narrow. We have tested no fluoride, whose gap may be several eV too narrow.", "r²SCAN+U can choose the wrong magnetic order, or give one to a crystal that really has none."], "caution": "Some of these results are doubtful; see the notes after them.", "structure": {"cell": {"a": 7.161, "b": 10.209, "c": 7.404}, "sites": [["Na", "4a", 0, 0, 0], ["Na", "4c", 0.25, 0.25, 0.25], ["Ni", "4d", 0.25, 0.25, 0.75], ["Cr", "4b", 0, 0, 0.5], ["F", "4e", 0, 0.25, 0.8576], ["F", "8h", 0, 0.0899, 0.2708], ["F", "16j", 0.1989, 0.1156, 0.5615]], "relaxed_in": "r²SCAN+U (U = 2.4 eV on Ni and 1 eV on Cr)", "starting_structure": "a measured one from the Crystallography Open Database"}, "values": {"static_permittivity": null, "electronic_permittivity": 2.14, "ionic_permittivity": null, "refractive_index": 1.46, "principal_refractive_indices": [1.45, 1.47, 1.47], "birefringence": 0.019, "reflectance_below_the_gap": 0.035, "electronic_polarisability_Å3_per_formula_unit": 8.9, "static_permittivity_tensor": null, "electronic_permittivity_tensor": [[2.16, 0, 0], [0, 2.16, 0], [0, 0, 2.1]], "born_charges_e": [{"site": "Na1", "mean": 1.11, "tensor": [[1.2, 0, 0], [0, 0.99, -0.1], [0, -0.01, 1.16]]}, {"site": "Na2", "mean": 1.13, "tensor": [[1.06, 0, -0.12], [0, 1.2, 0], [-0.2, 0, 1.13]]}, {"site": "Ni", "mean": 2.12, "tensor": [[2.12, 0, 0.23], [0, 2.18, 0], [0.03, 0, 2.07]]}, {"site": "Cr", "mean": 2.98, "tensor": [[3.11, 0, 0], [0, 3.12, -0.05], [0, 0.14, 2.72]]}, {"site": "F1", "mean": -1.07, "tensor": [[-1.62, 0, 0], [0, -0.77, 0], [0, 0, -0.82]]}, {"site": "F2", "mean": -1.02, "tensor": [[-0.73, 0, 0], [0, -0.93, 0.32], [0, 0.33, -1.39]]}, {"site": "F3", "mean": -1.06, "tensor": [[-1.1, -0.48, -0.27], [-0.5, -1.21, -0.39], [-0.27, -0.4, -0.87]]}], "infrared_active_frequencies_cm-1": [21, 34, 38, 100, 111, 117, 122, 129, 138, 148, 150, 178, 183, 185, 187, 203, 242, 242, 248, 250, 270, 278, 317, 324, 373, 376, 407, 431, 502, 502, 503, 548, 558, 579], "permittivity_that_each_adds": null, "other_optical_frequencies_cm-1": [54, 101, 105, 122, 124, 132, 153, 160, 179, 190, 204, 206, 221, 241, 242, 246, 291, 293, 307, 322, 433, 440, 444, 455, 490, 563, 576, 582, 600], "highest_polar_longitudinal_frequency_cm-1": 646}, "ground_state": {"method": "r²SCAN+U", "program": "dft", "energy_above_hull_meV_per_atom": 2, "magnetic_order": "ferrimagnetic", "kind_of_order_is_decided_in_this_method": false}, "notes_on_the_results": {"notes": ["The static permittivity is too unsure to count as a result. A polar vibration, at 21 cm⁻¹, is too near zero to tell whether the crystal would distort, since for such a vibration a real frequency under 27 cm⁻¹ can't be told from an imaginary one. As calculated, the static permittivity would be 6.75 along a, 26.1 along b and 23.3 along c, with a mean of 18.7. The polar vibrations' mean frequency, weighted by what each adds and taken over inverse squares, is only roughly 30 cm⁻¹.", "The lowest optical vibration's kinetic energy is 95% Na, and the highest one's 100% F.", "The structure's symmetry forbids piezoelectricity.", "For comparison, the crystal was relaxed again and calculated wholly in PBEsol, with a U of 2.8 eV on Cr and 6.2 eV on Ni. Its volume there is 0.9% larger. Its gap on the k-mesh is then 3.58 eV. That gives a mean electronic permittivity of 2.33 and no firm static one, with the lowest vibration at 27 cm⁻¹. That relaxation, and any run in PBEsol with phonons or Berry phases, count in this record's times, but not in its values.", "The remaining notes are on the crystal's structure and ground state.", "The magnetic order is undecided, since the lowest states are too close to rank with confidence."]}, "run_times": {"this_property": ["r²SCAN+U finite-difference Γ-point phonons with their ground state (22 atoms, 45 k-points, spin-polarised): 3.5 min on 16 vCPUs (AMD EPYC).", "r²SCAN+U single point with Berry-phase polarisation, 3 runs (22 atoms, 4×4×4 k-mesh, spin-polarised): 30 to 43 s each on 4 vCPUs (AMD EPYC), summing to 1.9 min.", "r²SCAN+U single point with Berry-phase polarisation, 19 runs (22 atoms, 4×4×4 k-mesh, spin-polarised): 16 to 45 s each on 16 vCPUs (AMD EPYC), summing to 8.8 min.", "HSE06 single point (22 atoms, 2×2×2 k-mesh, spin-polarised): 22 s on 16 vCPUs (AMD EPYC).", "HSE06 DFPT permittivity and Born charges with their ground state (22 atoms, 2×2×2 k-mesh, further k-points of its own for the field's response, spin-polarised): 2.5 min on 16 vCPUs (AMD EPYC).", "PBEsol+U single point (22 atoms, 45 k-points, spin-polarised): 18 s on 4 vCPUs (AMD EPYC).", "PBEsol+U single point (22 atoms, 144 k-points, spin-polarised): 14 s on 16 vCPUs (AMD EPYC).", "PBEsol+U relaxation (22 atoms, 45 k-points, spin-polarised, 5 steps): 11 s on 16 vCPUs (AMD EPYC).", "PBEsol+U single point with band energies, 2 runs (22 atoms, 144 k-points, spin-polarised): 15 s (bands at 54 k-points) and 16 s (bands at 35 k-points) on 16 vCPUs (AMD EPYC).", "PBEsol+U DFPT Γ-point phonons, permittivity and Born charges with their ground state (22 atoms, 45 k-points, further k-points of its own for the field's response, spin-polarised): 1.9 min on 16 vCPUs (AMD EPYC).", "Together these used 5.0 vCPU-hours."]}}